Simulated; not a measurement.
{"reaction": "[MoO₃(C₂H₄NO₂)(OH)]²⁻ + C₂H₅NO₂ ⇌ [MoO₃(C₂H₄NO₂)₂]²⁻ + H₂O", "what": "Exchange of hydroxide, oxide or water for C₂H₅NO₂, to give Mo(VI) with 2 × glycinate, at a net charge of −2", "ligand": {"name": "glycinate", "as_a_neutral_molecule": "C₂H₅NO₂", "SMILES_without_its_movable_protons,_and_with_its_donors_numbered": "[NH2:1]CC([O-:2])=[O:3]"}, "about": "An equilibrium in water at 25 °C and infinite dilution, of the sort that decides what wet etches, cleans and polishes dissolve and keep in solution. A complex here has one central atom, and is given in its lowest form found, with whatever number of bound waters that has. Ions and ligands are crossed to fill series, so many of these species would really precipitate, polymerise or react further, or form too slowly to be seen, and none of that is considered.", "series": ["Exchange of hydroxide, oxide or water for C₂H₅NO₂, to give M(VI) with 2 × glycinate, at a net charge of −2", "Exchange of hydroxide, oxide or water for L, with a charge of 0, to give Mo(VI) with 2 × L, at a net charge of −2", "Exchange of hydroxide, oxide or water for C₂H₅NO₂, to give Mo(VI) with n × glycinate, at a net charge of −2", "Exchange of hydroxide, oxide or water for C₂H₅NO₂, to give Mo(VI) with 2 × glycinate, at a net charge of q"], "method": {"solvent": "There are two models of the water, both inside a continuum. The fuller one gives each solute 12 explicit outer waters, beyond any that are bound to its centre. The other has no outer waters. The continuum has no hydrogen bonds, and hydrates small or highly charged ions too weakly, so without outer waters a reaction that neutralises charge is often too favourable by many powers of ten.", "structures": "The learned potential OrbMol-v2, with a cheap continuum and corrections from DFT, searched the number of bound waters, the donors, the protons' places, the shape and the conformation. The lowest forms were then relaxed in B3LYP-D4 by PySCF, in C-PCM water with SMD's radii, with def2-SVP on H to F, def2-TZVP on heavier atoms (less the main groups' f functions), and diffuse functions on N, chalcogens and halogens. They were ranked by their free energy in ωB97M-V, the main method, less 8 kJ/mol for each bound water, which is our estimate of its gain from outer waters. The lowest was given outer waters, as were any close second and any likely form with one or two more bound waters, which may last only among outer ones. The lowest of those was then taken, by that method and the potential's vibrations, or by DFT's own where those were in doubt. It's used in every method. The model with no outer waters uses the form from which that cluster was begun, which needn't be its own lowest. Except under its clusters, a species is described below as it is with no outer waters.", "outer_waters": "The learned potential searched about 250 arrangements of the outer waters on that form, and B3LYP-D4 relaxed the whole of the likeliest cluster in which the solute keeps its protons and ligands. Its vibrations are from one-sided differences of DFT's forces, less the potential's estimate of their anharmonic error. A solute X has the chemical potential of X(H₂O)₁₂, less that of (H₂O)₁₂ at a twelfth of the liquid's concentration. One minimum so stands for the liquid's many arrangements. Bound waters may come off as it relaxes, which leaves more than 12 outer ones, and those further ones are subtracted at water's own chemical potential. The solute's conformation isn't searched again among the waters, so it may keep an inner hydrogen bond that they would really open. A free ligand, or an ion with only water's ligands, usually has the mean of two or three independent searches. Any CCSD(T) value with outer waters is ωB97M-V's, plus what CCSD(T) changes in the reaction without them, in which each proton is for this counted as H₃O⁺ less H₂O. There is none if a species has another form among the waters.", "free_energies": "All methods share the terms for nuclear motion: a rigid rotor with B3LYP-D4's unscaled harmonic vibrations, from differences of its forces, with Grimme's free-rotor entropy for modes under about 100 cm⁻¹. Small imaginary wavenumbers, which waters' nearly free turns often give, count as real. The terms include the spin's multiplicity and the symmetry number, which for a complex and its clusters is that of its donors on the nearest ideal polyhedron, halved if it's chiral and its ligand isn't. A linear complex has the whole molecule's, if that is larger. Other forms, conformers and orbital degeneracy aren't counted. Solutes are at 1 mol/L, and water is the pure liquid.", "stand_ins": "So it searched again, with a closed-shell element standing in for the centre, for the forms and outer waters of [MoO₃(C₂H₄NO₂)(OH)]²⁻, and for the forms and outer waters of [MoO₃(C₂H₄NO₂)₂]²⁻. DFT relaxed both results with the real element, and the second was taken if it was clearly lower or a new form.", "energies": "Final energies are single points by PySCF, in the def2-TZVPD basis with density fitting, in SMD's continuum of water at 25 °C, with SMD18's radii for Br and I and at least 2 Å for each metal. Elements past Kr have def2's scalar-relativistic core potentials, and there is no other relativity, no spin–orbit coupling and no counterpoise correction. The second continuum is C-PCM, with 1.2 times the van der Waals radii (1.32 Å for H, and at least 2.4 Å for metals) and no surface tensions. The values in a vacuum are on the same structures. There most ions with two or more negative charges don't bind their last electrons, which only the basis holds in. CCSD(T) is a composite estimate of its basis limit in a vacuum, with ωB97M-V's solvation energy added: Hartree–Fock in quadruple zeta, MP2's correlation extrapolated from triple and quadruple zeta (both by PySCF), and Psi4's DLPNO-CCSD(T) less its local MP2 in triple zeta, with its normal cut-offs, but for a tight one on pairs and looser ones on triples. The bases are jun-cc-pV(n+d)Z for H, B to F and Al to Cl, cc-pwCVnZ for the d block, and aug-cc-pwCVnZ less its highest diffuse shell for the heavier p block, with core potentials from Cu on. The d block's outer cores and the heavier p block's d shells are correlated, and other cores are frozen. On 14 small reactions of ours, the local approximation was 0.014 eV (0.6% of their mean size) from canonical CCSD(T) on average, and at most 0.04 eV (3%), and bound every complex a little too weakly. The local approximation can err more for a metal's oxo ions than for other species. On seven such reactions it was within 0.04 eV of canonical CCSD(T) for four, and off by 1.0, 2.2 and 2.3 powers of ten for the rest, the last being for HMnO₄'s pKa with no outer waters, which it puts at −2.0 against the canonical −4.3 (about 50% off).", "water": "With outer waters, a water molecule's chemical potential is the step from (H₂O)₁₂ to (H₂O)₁₃, by the means of about 16 searches of each. Without them, it's that of one molecule in the continuum, at 55.34 mol/L.", "properties": "Charges, spins and Wiberg's bond orders are of ωB97M-V's orbitals in SMD, in intrinsic atomic orbitals that are built on the free atoms' Hartree–Fock orbitals. The frontier levels are that calculation's too, where the lowest empty one is often a diffuse state, and the dipole is about the centre of mass.", "tests": "Of 464 species that were searched again with twice the starts, 13 came out over 14 kJ/mol lower with outer waters, which is 2.5 powers of ten in a constant, and 13 as much higher. The largest fall was 25 kJ/mol. Of 925 searches of outer waters on ions that had several, 1 ended over 25 kJ/mol above their middle one, or the lower of two. Such a stray is left out, but wouldn't be noticed in a complex with a ligand, which nearly always has only one. In 189 reactions with no outer waters, ωB97M-V/def2-QZVPPD was 2.9 kJ/mol from the main method on average (4.2% of their free energies' mean size). In 189 reactions with no outer waters, ωB97M-V by Psi4 was 0.9 kJ/mol from the main method on average (1.3% of their free energies' mean size).", "runs": "The runs below include those on rival forms, whose warnings needn't apply to the forms that are used."}, "results": [{"model": "with 12 outer waters", "equation": "[MoO₃(C₂H₄NO₂)(OH)]²⁻ + C₂H₅NO₂ ⇌ [MoO₃(C₂H₄NO₂)₂]²⁻ + H₂O", "known_error": "We found too few measured constants of this sort to check it. As a rough guide, this is the check of our binding constants. Against 553 binding constants that were measured, or follow from measured constants, ωB97M-V's values with 12 outer waters were 2.5 powers of ten off on average (50% of their mean size), with a mean error of +1.8.", "scatter": "Independent searches of one solute's outer waters scatter by about 6 kJ/mol, which here is a standard deviation of about 1.5 in the value.", "log₁₀ K of exchange": {"PBE0-D3(BJ)": 3.6, "r²SCAN-D4": 4.7}}, {"model": "with no outer waters", "equation": "[MoO₃(C₂H₄NO₂)(OH)]²⁻ + C₂H₅NO₂ ⇌ [MoO₃(C₂H₄NO₂)₂]²⁻ + H₂O", "known_error": "We found too few measured constants of this sort to check it. As a rough guide, this is the check of our binding constants. Against 553 binding constants that were measured, or follow from measured constants, ωB97M-V's values with no outer waters were 9.3 powers of ten off on average (185% of their mean size), with a mean error of +9.3.", "log₁₀ K of exchange": {"ωB97M-V": 4.6, "PBE0-D3(BJ)": 3.1, "r²SCAN-D4": 3.0, "LC-ωPBE-D3(BJ)": 4.6}, "in_another_continuum": {"ωB97M-V in C-PCM": 6.3}}], "free_energy's_parts_kJ_per_mol": {"ωB97M-V energy in a vacuum": -199.1, "ωB97M-V SMD solvation": 152.9, "B3LYP-D4 nuclear motion, with spin and symmetry": 19.8, "total with no outer waters": -26.4, "ωB97M-V change to the model with outer waters": -9.2, "total with 12 outer waters": -35.6}, "species": [{"species": "[MoO₃(C₂H₄NO₂)(OH)]²⁻", "spin": "singlet", "coordination_number": 5, "shape": "distorted trigonal bipyramidal", "opposite_each_other": ["O and amine N of C₂H₄NO₂"], "bonds_to_the_centre": [{"donor": "amine N of C₂H₄NO₂", "B3LYP-D4_lengths_Å": [2.578], "ωB97M-V_bond_orders": [0.17]}, {"donor": "O", "B3LYP-D4_lengths_Å": [1.749, 1.749, 1.751], "ωB97M-V_bond_orders": [1.49, 1.43, 1.42]}, {"donor": "OH", "B3LYP-D4_lengths_Å": [1.926], "ωB97M-V_bond_orders": [0.72]}], "ωB97M-V_charges_e": {"Mo": 1.83, "C₂H₄NO₂": -0.79, "O, on average": -0.84, "OH": -0.54}, "most_positive_proton": {"on": "O", "ωB97M-V_charge_e": 0.37, "B3LYP-D4_bond_length_Å": 0.999}, "ωB97M-V_levels_eV": {"highest filled": -9.492, "lowest empty": 0.991}, "ωB97M-V_dipole_D": 7.29, "ωB97M-V_SMD_solvation_energy_kJ_per_mol": -812.1, "CCSD_T1_diagnostic": 0.0227, "B3LYP-D4_zero_point_energy_kJ_per_mol": 241.3, "symmetry_number": 1, "searched": {"relaxations by the learned potential": 1232, "constitutions ranked by DFT": 123, "forms that DFT began to relax": 35}, "its_clusters_with_outer_waters": [{"hydrogen_bonds_given_to_the_outer_waters": 0, "hydrogen_bonds_taken_from_them": 10, "ωB97M-V_charge_on_them_e": -0.63, "B3LYP-D4_bonds_to_the_centre_Å": {"amine N of C₂H₄NO₂": [2.573], "O": [1.736, 1.743, 1.77], "OH": [1.928]}, "ωB97M-V_chemical_potential_less_that_with_no_outer_waters_kJ_per_mol": -13.9}]}, {"species": "C₂H₅NO₂", "spin": "singlet", "the_ligands'_movable_protons_are_on": {"amine N": 1}, "most_positive_proton": {"on": "N", "ωB97M-V_charge_e": 0.39, "B3LYP-D4_bond_length_Å": 1.029}, "ωB97M-V_most_negative_donor's_charge_e": -0.76, "ωB97M-V_levels_eV": {"highest filled": -9.966, "lowest empty": 1.012}, "ωB97M-V_dipole_D": 15.44, "ωB97M-V_SMD_solvation_energy_kJ_per_mol": -195.6, "CCSD_T1_diagnostic": 0.016, "B3LYP-D4_zero_point_energy_kJ_per_mol": 213.5, "symmetry_number": 1, "searched": {"relaxations by the learned potential": 264, "constitutions ranked by DFT": 4, "forms that DFT began to relax": 11}, "its_clusters_with_outer_waters": [{"hydrogen_bonds_given_to_the_outer_waters": 3, "hydrogen_bonds_taken_from_them": 3, "ωB97M-V_charge_on_them_e": -0.06, "ωB97M-V_chemical_potential_less_that_with_no_outer_waters_kJ_per_mol": -8.4}, {"hydrogen_bonds_given_to_the_outer_waters": 2, "hydrogen_bonds_taken_from_them": 3, "ωB97M-V_charge_on_them_e": -0.11, "ωB97M-V_chemical_potential_less_that_with_no_outer_waters_kJ_per_mol": -5.4}, {"hydrogen_bonds_given_to_the_outer_waters": 3, "hydrogen_bonds_taken_from_them": 5, "ωB97M-V_charge_on_them_e": -0.12, "ωB97M-V_chemical_potential_less_that_with_no_outer_waters_kJ_per_mol": -6.4}]}, {"species": "[MoO₃(C₂H₄NO₂)₂]²⁻", "spin": "singlet", "coordination_number": 6, "shape": "distorted octahedral", "opposite_each_other": ["O and amine N of C₂H₄NO₂", "O and amine N of C₂H₄NO₂", "O and carboxyl O of C₂H₄NO₂"], "bonds_to_the_centre": [{"donor": "carboxyl O of C₂H₄NO₂", "B3LYP-D4_lengths_Å": [2.211], "ωB97M-V_bond_orders": [0.29]}, {"donor": "amine N of C₂H₄NO₂", "B3LYP-D4_lengths_Å": [2.334, 2.405], "ωB97M-V_bond_orders": [0.27, 0.23]}, {"donor": "O", "B3LYP-D4_lengths_Å": [1.746, 1.748, 1.751], "ωB97M-V_bond_orders": [1.49, 1.5, 1.47]}], "ωB97M-V_charges_e": {"Mo": 1.76, "C₂H₄NO₂, on average": -0.69, "O, on average": -0.8}, "most_positive_proton": {"on": "N", "ωB97M-V_charge_e": 0.333, "B3LYP-D4_bond_length_Å": 1.022}, "ωB97M-V_levels_eV": {"highest filled": -9.648, "lowest empty": 0.924}, "ωB97M-V_dipole_D": 10.34, "ωB97M-V_SMD_solvation_energy_kJ_per_mol": -824.0, "CCSD_T1_diagnostic": 0.0219, "B3LYP-D4_zero_point_energy_kJ_per_mol": 393.4, "symmetry_number": 0.5, "searched": {"relaxations by the learned potential": 528, "constitutions ranked by DFT": 64, "forms that DFT began to relax": 15}, "B3LYP-D4_harmonic_wavenumbers_cm⁻¹": "28 61 65 116 134 136 151 166 179 200 238 264 273 298 319 328 340 364 428 501 518 565 588 594 673 705 723 822 823 900 908 926 968 976 1079 1090 1113 1129 1176 1188 1290 1327 1359 1362 1399 1417 1433 1456 1555 1570 1610 1643 3031 3068 3125 3135 3389 3475 3539 3545", "B3LYP-D4_atoms_Å": "Mo 0.000 0.000 0.000; N -0.171 1.190 -2.001; C -1.197 2.232 -1.898; C -1.209 2.802 -0.484; O -0.634 2.078 0.408; O -1.767 3.884 -0.249; H 0.729 1.642 -2.204; H -0.379 0.546 -2.766; H -1.049 3.046 -2.623; H -2.190 1.792 -2.079; N 2.113 1.147 -0.070; C 2.324 2.525 0.397; C 2.013 3.574 -0.677; O 1.947 3.190 -1.879; O 1.885 4.764 -0.282; H 2.504 1.063 -1.012; H 2.667 0.514 0.510; H 3.379 2.683 0.685; H 1.709 2.719 1.285; O 0.909 -1.233 -0.838; O -1.673 -0.456 -0.221; O 0.342 -0.187 1.706", "its_clusters_with_outer_waters": [{"hydrogen_bonds_given_to_the_outer_waters": 1, "hydrogen_bonds_taken_from_them": 11, "ωB97M-V_charge_on_them_e": -0.63, "B3LYP-D4_bonds_to_the_centre_Å": {"carboxyl O of C₂H₄NO₂": [2.154], "amine N of C₂H₄NO₂": [2.318, 2.379], "O": [1.749, 1.756, 1.757]}, "ωB97M-V_chemical_potential_less_that_with_no_outer_waters_kJ_per_mol": -38.8}], "the_first_cluster's_B3LYP-D4_atoms_Å": "Mo 0.000 0.000 0.000; N -0.065 1.062 -2.059; C -1.043 2.156 -2.035; C -1.035 2.790 -0.654; O -0.475 2.084 0.264; O -1.541 3.902 -0.445; H 0.855 1.454 -2.273; H -0.284 0.402 -2.809; H -0.839 2.919 -2.798; H -2.052 1.755 -2.211; N 2.195 0.913 -0.097; C 2.533 2.282 0.314; C 2.260 3.308 -0.779; O 2.290 2.912 -1.980; O 2.053 4.498 -0.419; H 2.592 0.736 -1.023; H 2.677 0.261 0.525; H 3.610 2.363 0.549; H 1.977 2.547 1.219; O 0.841 -1.366 -0.715; O -1.698 -0.367 -0.264; O 0.275 -0.070 1.726; O -3.842 1.214 0.424; H -4.622 0.681 0.210; H -3.079 0.640 0.180; O 0.768 1.501 -5.386; H 1.612 1.297 -4.920; H 0.171 0.775 -5.103; O 1.172 4.060 -4.199; H 0.838 3.257 -4.649; H 1.613 3.703 -3.391; O 2.657 -1.137 2.741; H 2.931 -1.621 1.933; H 1.802 -0.732 2.478; O 3.181 -2.429 0.270; H 3.898 -1.992 -0.214; H 2.355 -2.070 -0.131; O 1.859 -1.511 -3.209; H 1.518 -1.517 -2.279; H 2.379 -2.323 -3.303; O 0.325 2.383 3.315; H 0.298 1.603 2.726; H 0.290 3.159 2.714; O 0.598 6.060 -2.212; H 1.131 5.530 -1.573; H 0.575 5.491 -3.004; O -0.534 -0.891 -4.543; H 0.281 -1.258 -4.137; H -1.261 -1.102 -3.911; O 0.216 4.759 1.678; H -0.547 4.540 1.105; H 0.969 4.701 1.047; O 3.053 0.929 -3.852; H 2.703 0.067 -3.533; H 2.894 1.565 -3.125; O -2.559 -1.315 -2.693; H -2.794 -2.245 -2.557; H -2.264 -0.995 -1.806"}], "run_times": ["a search by a learned potential (OrbMol-v2, with a cheap continuum), with single points by B3LYP-D4 in C-PCM water in PySCF, 5 runs (3 to 21 atoms): 18 to 408 s each on 8 vCPUs (AMD EPYC, Intel Xeon).", "relaxation of the likeliest forms by B3LYP-D4 in C-PCM water, in PySCF, 9 runs (15 to 25 atoms): 175 to 947 s each on 8 vCPUs (AMD EPYC, Intel Xeon).", "a search by a learned potential (OrbMol-v2, with a cheap continuum), with single points and forces by B3LYP-D4 in C-PCM water in PySCF, 2 runs (21 atoms): 425 to 698 s each on 8 vCPUs (AMD EPYC).", "a search by a learned potential (OrbMol-v2, with a cheap continuum and a closed-shell stand-in for the centre), with single points by B3LYP-D4 in C-PCM water in PySCF (21 atoms): 441 s on 8 vCPUs (Intel Xeon).", "a search by a learned potential (OrbMol-v2, with a cheap continuum and a closed-shell stand-in for the centre), with single points and forces by B3LYP-D4 in C-PCM water in PySCF, 2 runs (21 atoms): 331 to 1,145 s each on 8 vCPUs (AMD EPYC, Intel Xeon).", "relaxation of the likeliest forms by B3LYP-D4 in C-PCM water, in PySCF, 3 runs (3 to 10 atoms): 17 to 198 s each on 4 vCPUs (AMD EPYC).", "vibrations by B3LYP-D4 in C-PCM water, in PySCF, 2 runs (3 to 10 atoms): 5 to 87 s each on 4 vCPUs (AMD EPYC).", "def2-TZVPD single points in PySCF, in four functionals in SMD water, and in ωB97M-V also in C-PCM and a vacuum, 9 runs (3 to 22 atoms): 11 to 2,206 s each on 4 vCPUs (AMD EPYC, Intel Xeon).", "vibrations by B3LYP-D4 in C-PCM water, in PySCF, 2 runs (15 to 22 atoms): 199 to 590 s each on 16 vCPUs (AMD EPYC).", "a search for forms with more bound waters by a learned potential (OrbMol-v2, with a cheap continuum), with single points by B3LYP-D4 in C-PCM water in PySCF, 2 runs (21 to 25 atoms): 91 to 97 s each on 8 vCPUs (Intel Xeon).", "a search of outer waters by a learned potential (OrbMol-v2, with a cheap continuum), 5 runs (46 to 58 atoms): 724 to 1,175 s each on 32 vCPUs (AMD EPYC, Intel Xeon).", "relaxation with outer waters by B3LYP-D4 in C-PCM water, in PySCF, 5 runs (46 to 51 atoms): 357 to 1,545 s each on 16 vCPUs (AMD EPYC, Intel Xeon).", "a search of outer waters by a learned potential (OrbMol-v2, with a cheap continuum), with a closed-shell stand-in for the centre, 2 runs (51 to 58 atoms): 1,480 to 1,504 s each on 32 vCPUs (AMD EPYC).", "vibrations with outer waters by B3LYP-D4 in C-PCM water, in PySCF, 8 runs (46 to 58 atoms): 1,447 to 3,112 s each on 32 vCPUs (AMD EPYC).", "def2-TZVPD single points in PySCF, in three functionals in SMD water, 4 runs (46 to 51 atoms): 569 to 1,640 s each on 16 vCPUs (AMD EPYC).", "a search by a learned potential (OrbMol-v2, with a cheap continuum), with single points and forces by B3LYP-D4 in C-PCM water in PySCF (28 atoms): 1,298 s on 16 vCPUs (AMD EPYC).", "a search by a learned potential (OrbMol-v2, with a cheap continuum and a closed-shell stand-in for the centre), with single points and forces by B3LYP-D4 in C-PCM water in PySCF (28 atoms): 1,083 s on 16 vCPUs (AMD EPYC).", "def2-TZVPD single points in PySCF, in four functionals in SMD water, and in ωB97M-V also in C-PCM and a vacuum (25 atoms): 946 s on 8 vCPUs (Intel Xeon).", "relaxation with outer waters by B3LYP-D4 in C-PCM water, in PySCF, 2 runs (58 atoms): 1,058 to 1,227 s each on 32 vCPUs (AMD EPYC, Intel Xeon).", "def2-TZVPD single points in PySCF, in three functionals in SMD water (58 atoms): 1,866 s on 32 vCPUs (AMD EPYC)."]}